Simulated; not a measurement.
{"series": "The residual resistivity of Al3Ti (D022) with Al on sites of Ti", "what_changes": "their number", "about": "These values are gathered from the members' own records, and the series may have further members that aren't given here. A pair of members is compared in the methods that have both. The methods disagree on it if two put it in opposite orders, each by more than any stated margin, and it's otherwise too close to tell if one is within that margin. Signs are counted likewise. A percentage is null where the mean size is within the margin. Agreement between methods doesn't show that they're right.", "quantities": [{"quantity": "the residual resistivity, in µΩ·cm", "methods_and_checks": ["The Kubo–Greenwood formula on plane-wave DFT in VASP, with our own extrapolation from an added scattering rate η to none, in three random supercells of about 200 sites, with their atoms at rest after relaxations by a learned potential and then PBEsol. The cells' scatter leaves a value unsure by several per cent or more, in all the methods alike, so close members' order is unsure. We didn't calculate whether a crystal would hold so much disorder. We compared about 680 of our results with about 3 defects for each 100 sites, in PBEsol, with the dilute limit by another method and program, which they needn't match exactly. In hosts with ample carriers, about 530 defects with no spin gave a median of 0.99 times that limit, with four fifths between 0.78 and 1.22 times, and all between 0.3 and 2.5. Another 70 weak scatterers, whose limit is under 5 µΩ·cm, gave 0.8 to 2.3 times, and 34 that were run with spin 0.2 to 1.9. In semimetals and other hosts with few carriers, 46 gave 0.1 to 3.3 times. That leaves out the cases that we call unresolved and ten whose guests lay in another place, and no larger amount was compared. The functionals share these errors, so their spread is no bound on them. This method narrowly passed its lab check on crystals. r²SCAN (or PBEsol, for three with moments) was off by a factor of 1.32 on average, where our limit for passing is 1.35, against the measured residual resistivities of 21 crystals with 2 to 26% of vacancies or solutes. It gave 0.6 to 1.3 times the measured value, but 3.5 times for one nitride whose perfect crystal is unstable. It put in the right order all ten pairs that differ only in amount, and whose measured values differ by over 20%. None had interstitials or exchanged atoms, and none was of NiAl, TiN, Ru, Mo, Rh or Ir."], "members": [{"member": "3.1 for each 100 of all its sites, which is 12% of its Ti sites", "r²SCAN": 78.6, "PBEsol": 80.8, "LDA": 82.8}, {"member": "6.2 for each 100 of all its sites, which is 25% of its Ti sites", "r²SCAN": 110.0, "PBEsol": 113.0, "LDA": 116.0}, {"member": "12.0 for each 100 of all its sites, which is 48% of its Ti sites", "note": "A cell changed its shape by 5%, which a film's surroundings might not allow.", "r²SCAN": 80.1, "PBEsol": 81.1, "LDA": 82.4}], "agreement": {"margin": 2.0, "all methods": {"on_each_member's_sign": {"agree": 3, "disagree": 0}, "on_each_pair's_order": {"agree": 2, "disagree": 0, "too_close_to_tell": 1}}, "PBEsol against r²SCAN": {"on_each_member's_sign": {"agree": 3, "disagree": 0}, "on_each_pair's_order": {"agree": 2, "disagree": 0, "too_close_to_tell": 1}, "mean_difference": 2.07, "mean_absolute_difference_as_percent_of_the_mean_size": 2.3, "mean_absolute_difference_in_changes_between_members_as_percent_of_their_mean_size": 6.4}, "LDA against r²SCAN": {"on_each_member's_sign": {"agree": 3, "disagree": 0}, "on_each_pair's_order": {"agree": 2, "disagree": 0, "too_close_to_tell": 1}, "mean_difference": 4.17, "mean_absolute_difference_as_percent_of_the_mean_size": 4.7, "mean_absolute_difference_in_changes_between_members_as_percent_of_their_mean_size": 11.8}}}]}